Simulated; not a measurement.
{"reaction": "BMe2(OSiH3) → BMe2 + OSiH3", "what": "Loss of OSiH3 from dimethyl(siloxy)borane as a radical, in the gas", "ligands": {"Me": "methyl", "OSiH3": "siloxo"}, "about": "Each species is calculated as one uncharged molecule in vacuum, in its lowest form found, whatever its form in a real solid, liquid or vapour. Molecules are chosen to fill series, and some have never been made.", "series": ["Loss of OSiH3 from MMe2(OSiH3) as a radical, in the gas", "Loss of X from BMe2X as a radical, in the gas"], "method": {"program": "The DFT code, in Gaussian basis sets, with all electrons and scalar relativity (X2C).", "structures": "Shapes, conformers and spins were searched with the learned potential OrbMol-v2. The lowest few of each spin were then relaxed in PBE0-D3(BJ), which also gave the harmonic vibrations. That used x2c-TZVPPall on C and H, and the energies' basis on other atoms.", "energies": "Single points on those structures, each with a search for lower electronic states, in x2c-TZVPPall (quadruple zeta from K on) with added diffuse functions, and with no counterpoise correction. Open shells are unrestricted, and so is a singlet where that lowers it. Each species has the spin that is lowest in ωB97M-V, which is the main method. ωB97M(2) is a double hybrid.", "CCSD(T)": "On restricted Hartree–Fock orbitals, in x2c-TZVPPall, plus MP2's change on going to x2c-QZVPPall with added diffuse functions. Hf to Hg instead have cc-pwCVTZ-PP and cc-pwCVQZ-PP, with core potentials. The valence is correlated, with any shells just under it, and the rest is frozen. It isn't extrapolated to a complete basis.", "thermal_terms": "An ideal gas at 1 bar, of rigid rotors with PBE0-D3(BJ)'s unscaled harmonic vibrations. The entropy of modes under about 100 cm⁻¹ is damped by Grimme's formula. Only one conformer counts, so entropies and free energies of floppy molecules are rough. All the methods share these terms, and the spin–orbit shift.", "charges_and_bond_orders": "Intrinsic charges and spin populations come from the DFT code's own form of intrinsic atomic orbitals, and bond orders are Wiberg–Mayer indices in similar orbitals.", "spin_orbit_coupling": "Only degenerate radicals' first-order lowering is counted, from their PBE0 orbitals, or for a free atom from the DFT code's built-in PBE atom."}, "check_against_measurements": "This reaction counts as unchecked, as the check had too few cases like it. On 36 measured main-group bond enthalpies (nearly all to H, halogens or alkyls, and none of them to Ga or In), ωB97M-V is off by a mean of 10 kJ/mol (3.1%), and passes the marks that were set beforehand.", "check_of_the_search": "Of 139 random reactions that were searched again, with 2.5 times the effort and other random starts, 0 of 263 species and 2 of 32 saddles came out over 4 kJ/mol lower. The largest fall in a barrier was 41 kJ/mol (13%). The reaction enthalpies moved by a mean of 0.1 kJ/mol (0.04%). That leaves out 1 whose repeat hadn't ended.", "products_less_reactants": {"enthalpy_at_298_K_kJ_per_mol": {"ωB97M-V": 626.5, "PBE0-D3(BJ)": 601.7, "r²SCAN-D4": 589.3, "ωB97M(2)": 629.2, "CCSD(T)": 628.9}, "agreement": "The 5 values agree on its sign. They span 40 kJ/mol, or 6% of ωB97M-V's.", "its_parts_kJ_per_mol": {"ωB97M-V electronic energy": 644.3, "spin–orbit shift": -0.7, "PBE0-D3(BJ) zero-point energy": -20.4, "heating to 298 K": 3.3}, "PBE0-D3(BJ)_entropy_at_298_K_J_per_mol_K": 174, "ωB97M-V_Gibbs_energy_at_1_bar_kJ_per_mol": {"298 K": 575, "500 K": 537, "700 K": 500}, "D3(BJ)_dispersion's_part_of_PBE0's_value_kJ_per_mol": 8.1}, "the_broken_bond_in_PBE0-D3(BJ)": {"ligand": "OSiH3", "distances_Å": {"B–O": 1.368}, "bond_order": 1.16, "relaxed_force_constant_N_per_m": 584, "ligand's_intrinsic_charge_e": -0.2, "ligand's_Bader_charge_e": -0.8, "electronic_energy_to_part_the_unrelaxed_fragments_kJ_per_mol": 626, "their_relaxation_afterwards_kJ_per_mol": {"the rest": -5, "the ligand": -2}}, "ceilings_on_the_rate": {"method": "A rough ceiling, as no path was searched: the equilibrium constant, times the rate at which the two products would rejoin if every collision of hard spheres 5 Å across did so, and at most kT/h. A barrier to rejoining, a change of spin or the need to line up makes the real rate lower, perhaps by powers of ten. It's the forward rate alone, in the high-pressure limit, so a small molecule at a reactor's pressure can be far slower, and a surface far faster. The rates aren't checked against measurements, and an error of 10 kJ/mol changes one 8-fold at 300 °C. The methods share their entropies, whose error can be tenfold too, and isn't in the spread.", "200 °C": {"log10_of_the_rate_per_s": {"ωB97M-V": -49.9, "PBE0-D3(BJ)": -47.2, "r²SCAN-D4": -45.8, "ωB97M(2)": -50.2, "CCSD(T)": -50.2}, "spread_across_methods_in_powers_of_ten": 4.4, "in_ωB97M-V": {"set_by": "the products' parting", "ΔH_kJ_per_mol": 626, "log10_of_the_prefactor_of_exp(−ΔH/RT)_per_s": 19.2}}, "300 °C": {"log10_of_the_rate_per_s": {"ωB97M-V": -37.8, "PBE0-D3(BJ)": -35.6, "r²SCAN-D4": -34.4, "ωB97M(2)": -38.1, "CCSD(T)": -38.1}, "spread_across_methods_in_powers_of_ten": 3.6, "in_ωB97M-V": {"set_by": "the products' parting", "ΔH_kJ_per_mol": 626, "log10_of_the_prefactor_of_exp(−ΔH/RT)_per_s": 19.2}}, "400 °C": {"log10_of_the_rate_per_s": {"ωB97M-V": -29.3, "PBE0-D3(BJ)": -27.4, "r²SCAN-D4": -26.4, "ωB97M(2)": -29.5, "CCSD(T)": -29.5}, "spread_across_methods_in_powers_of_ten": 3.1, "in_ωB97M-V": {"set_by": "the products' parting", "ΔH_kJ_per_mol": 625, "log10_of_the_prefactor_of_exp(−ΔH/RT)_per_s": 19.2}}}, "species": [{"species": "BMe2(OSiH3)", "name": "dimethyl(siloxy)borane", "formula": "C2H9BOSi", "spin": "singlet", "starts_relaxed": {"by the learned potential": 24, "by DFT, until clearly higher": 1}, "in_PBE0-D3(BJ)": {"bonds_to_the_centre": [{"ligand": "Me", "count": 2, "distances_Å": {"B–C": 1.568}, "bond_order": 1.0, "relaxed_force_constant_N_per_m": 371, "ligand's_intrinsic_charge_e": -0.14}, {"ligand": "OSiH3", "count": 1, "distances_Å": {"B–O": 1.368}, "bond_order": 1.16, "relaxed_force_constant_N_per_m": 584, "ligand's_intrinsic_charge_e": -0.2}], "angles_degrees": {"C–B–C": [122], "C–B–O": [118, 120]}, "centre's_charge_e": {"intrinsic": 0.51, "Bader": 2.14}, "dipole_moment_D": 0.67, "highest_filled_level_eV": -8.11, "orbital_gap_eV": 7.84, "zero_point_energy_kJ_per_mol": 281.1, "entropy_at_298_K_J_per_mol_K": 369, "strongest_harmonic_infrared_bands_[cm⁻¹,km/mol]": [[954, 150], [967, 248], [1342, 146], [1361, 500], [2219, 203]], "atoms_Å": "B 0.000 0.000 0.000; C 0.238 -0.893 -1.266; H -0.728 -1.052 -1.763; H 0.605 -1.890 -1.009; H 0.909 -0.436 -1.994; C -0.581 -0.591 1.339; H -1.142 0.129 1.941; H -1.208 -1.469 1.173; H 0.260 -0.927 1.958; Si 0.203 2.571 0.985; O 0.324 1.326 -0.090; H 0.975 2.275 2.219; H 0.759 3.772 0.324; H -1.217 2.812 1.348"}}, {"species": "BMe2", "name": "dimethylboron", "formula": "C2H6B", "spin": "doublet", "⟨S²⟩_in_ωB97M-V": 0.751, "starts_relaxed": {"by the learned potential": 16, "by DFT, until clearly higher": 1}, "in_PBE0-D3(BJ)": {"bonds_to_the_centre": [{"ligand": "Me", "count": 2, "distances_Å": {"B–C": 1.544}, "bond_order": 1.09, "relaxed_force_constant_N_per_m": 382, "ligand's_intrinsic_charge_e": -0.12}], "angles_degrees": {"C–B–C": [129]}, "centre's_charge_e": {"intrinsic": 0.25, "Bader": 1.37}, "centre's_intrinsic_spin_population": 0.91, "dipole_moment_D": 1.06, "highest_filled_level_eV": -4.94, "orbital_gap_eV": 4.09, "zero_point_energy_kJ_per_mol": 193.3, "entropy_at_298_K_J_per_mol_K": 291, "strongest_harmonic_infrared_bands_[cm⁻¹,km/mol]": [[1009, 20], [1174, 29], [1328, 125], [1450, 16], [3056, 39]], "atoms_Å": "B 0.000 0.000 0.000; C -0.591 -1.391 -0.316; H -1.678 -1.278 -0.183; H -0.285 -2.186 0.365; H -0.435 -1.714 -1.353; C 0.295 1.178 -0.953; H -0.325 1.179 -1.859; H 1.333 1.023 -1.287; H 0.269 2.165 -0.491"}}, {"species": "OSiH3", "name": "siloxyl radical", "formula": "H3OSi", "smiles": "[O][SiH3]", "spin": "doublet", "⟨S²⟩_in_ωB97M-V": 0.754}], "run_times": ["search over shapes, conformers and spins, with the learned potential OrbMol-v2, 3 runs (5 to 14 atoms): 13 to 48 s each on 4 vCPUs (AMD EPYC).", "PBE0-D3(BJ) relaxations and vibrations, in the DFT code, 3 runs (5 to 14 atoms): 55 to 88 s each on 4 vCPUs (AMD EPYC).", "single points in four functionals, with PBE0's charges and bond orders, in the DFT code, 3 runs (5 to 14 atoms): 24 to 84 s each on 4 vCPUs (AMD EPYC).", "CCSD(T) in a triple-zeta basis, and MP2 in a quadruple-zeta one, in the DFT code (14 atoms): 38 s on 16 vCPUs (Intel Xeon).", "CCSD(T) in a triple-zeta basis, and MP2 in a quadruple-zeta one, in the DFT code (9 atoms): 32 s on 8 vCPUs (AMD EPYC).", "CCSD(T) in a triple-zeta basis, and MP2 in a quadruple-zeta one, in the DFT code (5 atoms): 19 s on 4 vCPUs (AMD EPYC).", "PBE0-D3(BJ) single points of the two unrelaxed fragments, in the DFT code (5 atoms): 11 s on 4 vCPUs (AMD EPYC)."]}